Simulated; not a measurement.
{"formula": "Zr3N4", "space_group": "I-43d", "property": "an insulator's gap by self-consistent GW, the same whatever the starting functional", "method": {"name": "QSGW, starting from the crystal as relaxed in r²SCAN", "program": "VASP 6.6.1; our DFT code", "as_run": ["QSGW, by VASP on top of our DFT code's G₀W₀, on the structure that r²SCAN relaxed in our DFT code, without spin–orbit coupling or phonons. Starting from HSE06, the levels and orbitals are iterated in both G and the screening."], "by_quantity": ["band gap, least direct gap: QSGW"], "in_general": "Quasiparticle self-consistent GW iterates the levels and orbitals until they reproduce themselves, so it doesn't depend on the starting functional. Its screening lacks the attraction between electrons and holes and is too weak, so its gaps were 0.55 eV wider than measured ones on average over 154 crystals (Großmann and colleagues, 2025). Spin–orbit coupling and phonons, which both narrow gaps, are left out. Our DFT code calculates the first step and VASP the further cycles. Our own scripts extrapolate the first step in plane waves and k-points, add the cycles' change, corrected for their coarse mesh, and interpolate onto denser bands."}, "notes": ["QSGW, by VASP on top of our DFT code's G₀W₀, on the structure that r²SCAN relaxed in our DFT code, without spin–orbit coupling or phonons. Starting from HSE06, the levels and orbitals are iterated in both G and the screening."], "structure": {"cell": {"a": 6.776}, "sites": [["Zr", "12a", 0.375, 0, 0.25], ["N", "16c", 0.0647, 0.0647, 0.0647]], "relaxed_in": "r²SCAN", "starting_structure": "a measured one from the Crystallography Open Database"}, "values": {"band_gap_by_QSGW_in_eV": 1.96, "least_direct_gap_by_QSGW_in_eV": 1.96}, "notes_on_the_results": {"notes": ["Band gap by QSGW: 1.96 eV, direct, at Γ.", "Between the two edge states HSE06 gives a gap of 1.56 eV, one step of GW from it gives 1.69 and QSGW gives 1.96."], "on_the_method": {"caveats": ["The numerical error is about ±0.10 eV, its largest part from the first step's extrapolations."], "uncertainty_of_the_calculation": {"band gap": "0.1 eV"}}}, "run_times": {"this_calculation": ["Our DFT code, G₀W₀@HSE06 quasiparticle energies with their ground state (14 atoms, 4×4×4 k-mesh, 409 bands, 100 eV screening cutoff): 2.2 min on 4 vCPUs (AMD EPYC).", "Our DFT code, G₀W₀@HSE06 quasiparticle energies with their ground state (14 atoms, 5×5×5 k-mesh, 409 bands, 100 eV screening cutoff): 63 s on 16 vCPUs (Intel Xeon).", "Our DFT code, G₀W₀@r²SCAN quasiparticle energies with their ground state, 4 runs (14 atoms, 2×2×2 k-mesh): from 10 s (436 bands, 105 eV screening cutoff) to 79 s (1,537 bands, 260 eV screening cutoff) on 4 vCPUs (AMD EPYC), summing to 2.0 min.", "Our DFT code, r²SCAN single point with band energies (14 atoms, 4×4×4 k-mesh, bands at 13 k-points): 6 s on 4 vCPUs (AMD EPYC)."]}}